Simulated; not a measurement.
{"formula": "SrSc4Si5O17", "space_group": "P2_1/m", "property": "effective masses", "method": {"name": "r²SCAN without spin–orbit coupling or phonons, as the bare bands' conductivity masses, averaged over each edge's carriers at 300 K", "program": "The DFT code and BoltzTraP2 26.3.1"}, "notes": ["A carrier's mass is the harmonic mean over directions.", "The distance to the next band is the least at one k-point, among the states within 0.1 eV of the edge.", "Values are capped at 50 mₑ. A heavier mass is only rough, and the interpolation's noise can make it far too light.", "Coordinates of k are in the reciprocal axes of the conventional cell.", "The remaining notes are on the crystal's structure and ground state.", "The gap in r²SCAN is typically 20 to 30% too narrow, by our tests."], "caution": "Some of these results are doubtful; see the notes after them.", "structure": {"cell": {"a": 5.278, "b": 19.255, "c": 6.565, "beta": 106.56}, "sites": [["Sr", "2e", 0.2322, 0.25, 0.2745], ["Sc", "4f", 0.3042, 0.0381, 0.6124], ["Sc", "4f", 0.3581, 0.6601, 0.0384], ["Si", "2e", 0.0633, 0.25, 0.757], ["Si", "4f", 0.198, 0.0635, 0.0907], ["Si", "4f", 0.234, 0.6328, 0.5154], ["O", "2a", 0, 0, 0], ["O", "2e", 0.3638, 0.25, 0.9084], ["O", "2e", 0.8509, 0.25, 0.8932], ["O", "4f", 0.0239, 0.1833, 0.5979], ["O", "4f", 0.0287, 0.1323, 0.1028], ["O", "4f", 0.092, 0.5595, 0.5352], ["O", "4f", 0.3738, 0.0756, 0.9242], ["O", "4f", 0.3861, 0.0357, 0.3189], ["O", "4f", 0.3896, 0.6707, 0.7339], ["O", "4f", 0.4186, 0.6271, 0.3548]], "relaxed_in": "r²SCAN", "starting_structure": "a calculated one from the Materials Project"}, "values": {"electron_mass_mₑ": 4.9, "electron_masses_by_direction_mₑ": {"at 4° from a": 2.6, "at 4° from the normal to the ab plane": 4.8, "along b": "over 50"}, "electron_density_of_states_mass_mₑ": 4.6, "effective_density_of_conduction_states_at_300_K_per_cm3": 2.5e+20, "conduction_bottom_at": "zone-boundary point k = (0.5, 0, −0.5)", "distance_to_the_next_conduction_band_eV": 0.0, "hole_mass_mₑ": 8.7, "hole_masses_by_direction_mₑ": {"at 2° from a": 5.9, "along b": 8.8, "at 2° from the normal to the ab plane": 17}, "hole_density_of_states_mass_mₑ": 9.5, "effective_density_of_valence_states_at_300_K_per_cm3": 7.3e+20, "valence_top_at": "zone-boundary point k = (0, 0, 0.5)", "distance_to_the_next_valence_band_eV": 0.0}, "ground_state": {"method": "r²SCAN", "program": "dft", "energy_above_hull_meV_per_atom": 0, "magnetic_order": "none"}, "notes_on_the_results": {"notes": ["Electrons, whose edge lies at the zone-boundary point k = (0.5, 0, −0.5): 2.59 mₑ at 4° from a, 4.79 at 4° from the normal to the ab plane and 60 along b, with a harmonic mean of 4.90. Their density-of-states mass, with all bands and valleys, is 4.63 mₑ. At the edge's own wavevector, the next band lies 0.02 eV higher. Among the states within 0.1 eV of the edge, that vertical distance falls to zero.", "A check of the slopes at some points suggests that the interpolation makes the holes about 9% too heavy."], "on_the_method": {"known_error": "We have no test on bands as narrow as its electrons' and holes', whose masses depend strongly on the functional, and whose real carriers often hop as small polarons."}}, "run_times": {"this_property": ["r²SCAN single point with band energies, 5 runs (54 atoms, 20 k-points): from 27 s (bands at 39 k-points) to 2.1 min (bands at 320 k-points) on 16 vCPUs (AMD EPYC), summing to 6.9 min.", "BoltzTraP2, band interpolation and Boltzmann transport (54 atoms, 15 bands, 316 irreducible k-points): 4 s on 4 vCPUs (AMD EPYC).", "Together these used 1.8 vCPU-hours."]}}